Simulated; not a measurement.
{"formula": "Ca2LuBiO6", "space_group": "P2_1/c", "property": "refractive index and optical absorption", "method": {"name": "r²SCAN by independent particles, moved to HSE06's gap, without excitons, local fields, phonons or spin–orbit coupling", "program": "dft", "known_error": "In our tests on 54 crystals with direct gaps over 1.2 eV, it missed the refractive index measured below the gap by 3% on average, while Abbe numbers were about a quarter too high, and absorption near the edge was often only half the measured."}, "notes": ["If p, d or f levels of Bi form a band edge, spin–orbit coupling mixes them, which can brighten a weak or forbidden transition, though not one that parity forbids, and can shrink the spread between polarisations.", "r²SCAN puts lutetium's filled 4f level too high, so it may form the valence top here or mix into it, where a real crystal's doesn't.", "The onsets share the error of HSE06's gap. In our tests on 150 semiconductors to which it gave 1 to 4 eV, HSE06 missed the measured gap by 0.3 eV on average, and was up to about 1 eV too narrow in ionic ones.", "The remaining notes are on the crystal's structure and ground state.", "The gap in r²SCAN is typically 20 to 30% too narrow, by our tests.", "With spin–orbit coupling a gap in r²SCAN is usually too narrow, so it needn't be nearer the real one than the gap without."], "structure": {"cell": {"a": 5.646, "b": 5.868, "c": 9.903, "beta": 124.72}, "sites": [["Ca", "4e", 0.2654, 0.0557, 0.7494], ["Lu", "2a", 0, 0, 0], ["Bi", "2d", 0.5, 0, 0.5], ["O", "4e", 0.138, 0.052, 0.2565], ["O", "4e", 0.2605, 0.6926, 0.0607], ["O", "4e", 0.3774, 0.2031, 0.0645]], "relaxed_in": "r²SCAN", "starting_structure": "a calculated one from the Open Quantum Materials Database"}, "values": {"refractive_index_at_long_wavelengths": 2.01, "electronic_permittivity": 4.05, "refractive_index_at_589_nm": 2.07, "refractive_index_at_589_nm_by_polarisation": {"nearly perpendicular to the ab plane": 2.06, "at 6° from a": 2.08, "along b": 2.08}, "birefringence_at_long_wavelengths": 0.018, "birefringence_at_589_nm": 0.019, "abbe_number": 22, "onset_of_direct_absorption_at_1_per_μm_eV": 3.98, "onset_above_band_gap_eV": 0.24, "onset_of_direct_absorption_at_10_per_μm_eV": 4.19, "direct_absorption_at_589_nm_per_μm": 0, "efficiency_of_an_ideal_solar_cell_0.5_μm_thick_by_direct_absorption_percent": 0.0}, "ground_state": {"method": "r²SCAN", "program": "dft", "energy_above_hull_meV_per_atom": 0, "magnetic_order": "none"}, "notes_on_the_results": {"notes": ["Every transition is moved up by 1.21 eV, which makes the least direct gap 3.87 eV, as in HSE06. The band gap in HSE06 is 3.74 eV, and without phonons nothing is absorbed between the two.", "The transition across r²SCAN's least direct gap, at Γ, is weak: its Kane energy 2|p|²/m is 0.04 eV, as a mean over polarisations. The first transition at that point whose mean Kane energy is 1 eV or more lies 0.10 eV higher.", "Some polarisation reaches 1 per μm at 3.96 eV, and at 4.08 eV all of them do, a spread of 0.12 eV. The first polarisation lies perpendicular to the ab plane and the last along a, 89° apart.", "Up to 11 eV, the mean ε₂, smoothed by 0.1 eV, has peaks of 4.5 at 4.5 eV and 6.6 at 8.4 eV."]}, "run_times": {"this_property": ["HSE06 single point with band energies (20 atoms, 36 k-points, bands at 8 k-points): 18 s on 16 vCPUs (AMD EPYC).", "r²SCAN single point with independent-particle optics (20 atoms, 72 k-points, 36-point k-mesh for the optics, 185 bands, k·p interpolation between the k-points): 2.4 min on 4 vCPUs (Intel Xeon).", "r²SCAN single point with independent-particle optics (20 atoms, 72 k-points, 1 k-point for the optics, 62 empty bands): 59 s on 4 vCPUs (Intel Xeon).", "Together these used 18 vCPU-minutes."]}}